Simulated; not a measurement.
{"formula": "Br2F5", "space_group": "P-1", "property": "refractive index and optical absorption", "method": {"name": "r²SCAN+rVV10 by independent particles, moved to HSE06's gap, without excitons, local fields, phonons or spin–orbit coupling", "program": "dft", "known_error": "In our tests on three crystals of molecules or rare-gas atoms the refractive index was 6 to 9% too high, partly because their relaxed cells are denser than the measured ones."}, "notes": ["Local fields, which are strong in a molecule or a molecular ion, would lower the index most along its bonds, and can halve the birefringence.", "The onsets rest on HSE06's gap, which is too narrow in such crystals, and leave out excitons, which lower a real edge and so take back much of that error, or reverse it. In our two tests, that gap lay 0.3 and 0.4 eV above the measured edge of absorption.", "Coordinates of k are in the reciprocal axes of the conventional cell."], "caution": "The crystal's structure or ground state is in some doubt; see the notes after the results.", "values": {"refractive_index_at_long_wavelengths": 1.97, "electronic_permittivity": 3.88, "refractive_index_at_589_nm": 2.26, "refractive_index_at_589_nm_by_polarisation": {"at 50° from a": 1.66, "at 35° from b": 2.04, "at 48° from a": 2.89}, "birefringence_at_long_wavelengths": 0.672, "birefringence_at_589_nm": 1.235, "abbe_number": null, "onset_of_direct_absorption_at_1_per_μm_eV": 2.49, "onset_above_band_gap_eV": 0.02, "onset_of_direct_absorption_at_10_per_μm_eV": 2.52, "direct_absorption_at_589_nm_per_μm": 0, "efficiency_of_an_ideal_solar_cell_0.5_μm_thick_by_direct_absorption_percent": 11.2}, "structure": {"cell": {"a": 5.085, "b": 6.38, "c": 8.076, "alpha": 114.23, "beta": 91.64, "gamma": 98.35}, "sites": [["Br", "2i", 0.2359, 0.1785, 0.2788], ["Br", "2i", 0.2765, 0.386, 0.9097], ["F", "2i", 0.1691, 0.8505, 0.226], ["F", "2i", 0.1527, 0.2239, 0.4985], ["F", "2i", 0.2334, 0.6171, 0.8397], ["F", "2i", 0.2989, 0.4927, 0.3521], ["F", "2i", 0.3206, 0.1371, -0.0176]], "relaxed_in": "r²SCAN+rVV10", "starting_structure": "a calculated one from the Alexandria database"}, "ground_state": {"method": "r²SCAN+rVV10", "program": "dft", "energy_above_hull_meV_per_atom": 44, "magnetic_order": "none"}, "notes_on_the_results": {"notes": ["Every transition is moved up by 0.95 eV, which makes the least direct gap 2.49 eV, as in HSE06. That is also its band gap, to within 0.02 eV.", "The transition across r²SCAN+rVV10's least direct gap, at the zone-boundary point k = (0.5, −0.5, 0), is weak: its Kane energy 2|p|²/m is 0.21 eV, as a mean over polarisations. The first transition at that point whose mean Kane energy is 1 eV or more lies 2.98 eV higher. But absorption is strong just above that gap, so the transition across the least direct gap doesn't describe the edge.", "Some polarisation reaches 1 per μm at 2.49 eV, and each has done so by 2.73 eV. But they don't all reach it at once until 4.24 eV.", "Up to 9 eV, the mean ε₂, smoothed by 0.1 eV, has 7 peaks, of which the lowest in energy and the most prominent are 6.2 at 2.7 eV, 6.9 at 4.1 eV, 2.0 at 5.4 eV and 6.3 at 7.9 eV.", "The mean index rises by 1.2278 from 656 to 486 nm, for an Abbe number of 1.0, which doesn't count, since the crystal absorbs at or near those wavelengths.", "Sunlight (AM1.5G) offers 6.6 mA/cm² above the band gap of 2.47 eV, of which a film 500 nm thick on a mirror, with no reflection at its front, absorbs 5.6. With only the radiative loss of a perfect absorber with that gap, a film's efficiency would be 11.2%.", "The remaining notes are on the crystal's structure and ground state.", "In our tests on crystals of molecules, so narrow a gap in r²SCAN+rVV10 was typically 25 to 40% narrower than HSE06's, which may itself be too narrow."]}, "run_times": {"this_property": ["HSE06 single point with band energies (14 atoms, 45 k-points, bands at 8 k-points): 23 s on 16 vCPUs (Intel Xeon).", "r²SCAN+rVV10 single point with independent-particle optics (14 atoms, 72 k-points, 36-point k-mesh for the optics, 97 bands, k·p interpolation between the k-points): 16 s on 16 vCPUs (Intel Xeon).", "r²SCAN+rVV10 single point with independent-particle optics (14 atoms, 72 k-points, 1 k-point for the optics, 22 empty bands): 15 s on 16 vCPUs (Intel Xeon).", "Together these used 14 vCPU-minutes."]}}